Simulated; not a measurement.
{"formula": "InTe", "space_group": "P-6m2", "property": "phonon spectrum", "method": {"name": "harmonic phonons by finite displacements in r²SCAN+rVV10", "program": "The DFT code for the forces and phonopy 4.13 for the interpolation, with our own scripts for the force constants and sums", "known_error": "In our tests of r²SCAN on insulators without moments, the highest optical frequency at Γ, without any longitudinal shift, was typically 1.3% from the measured one (91 crystals) and the entropy at 298 K 1.2% (62), with nine in ten within about 6 and 4%, but one soft polar mode was 30% too low."}, "notes": ["The force constants are from frozen waves at 4 distinct wavevectors, on a superlattice that is at least 8 Å across.", "The LO–TO splitting is from Born charges and ε∞ found by perturbation theory with r²SCAN.", "The sums over the modes are given whether or not the crystal survives to each temperature, and leave out anharmonicity and thermal expansion.", "An instability between the calculated wavevectors could be missed, as could a weak one to a uniform strain.", "The Debye temperature is that of a Debye spectrum with the same mean frequency, and can lie far from the usual one, which rests on the sound waves.", "The dispersion's lines are in the reciprocal axes of the conventional cell, and run from Γ up to the wave that doubles the primitive cell. A point with * is interpolated, which is least sure for the lowest branches, and can make a real mode imaginary. At ζ = 0 the longitudinal modes have their shift for that direction. On a superlattice under 10 Å across, a low mode with * can be off by half or more, as one was in our test of HfVGe.", "The values leave out spin–orbit coupling.", "The remaining notes are on the crystal's structure and ground state.", "Without spin–orbit coupling, a narrow gap in r²SCAN+rVV10 of a compound of Sb, Te, Hg or Tl can be too wide as well as too narrow."], "caution": "Some of these results are doubtful; see the notes after them.", "structure": {"cell": {"a": 4.312, "c": 17.774}, "sites": [["In", "2g", 0, 0, 0.0782], ["In", "2h", "1/3", "2/3", 0.4218], ["Te", "2g", 0, 0, 0.3443], ["Te", "2i", "2/3", "1/3", 0.1558]], "relaxed_in": "r²SCAN+rVV10", "starting_structure": "a guess, made by putting other elements into another crystal's structure, and relaxing or resizing it with learned potentials"}, "values": {"has_imaginary_modes": false, "highest_frequency_cm-1": 206, "optical_frequencies_at_gamma_cm-1": [17, 17, 28, 32, 32, 34, 34, 85, 91, 139, 139, 141, 141, 144, 144, 146, 146, 156, 161, 206, 206], "frequencies_at_zone_boundary_cm-1": {"A": [11, 11, 12, 12, 19, 19, 33, 33, 34, 34, 88, 89, 140, 140, 141, 141, 144, 144, 146, 146, 161, 162, 206, 206], "M": [35, 39, 40, 43, 43, 46, 50, 52, 74, 76, 105, 107, 140, 142, 144, 146, 146, 147, 155, 157, 158, 158, 203, 203], "L": [37, 38, 40, 41, 45, 46, 51, 52, 75, 75, 106, 107, 140, 141, 145, 146, 146, 147, 156, 156, 158, 158, 203, 203]}, "dispersion_cm-1": {"(ζ, 0, 0)": {"ζ = 0": [0, 0, 0, 17, 17, 28, 32, 32, 34, 34, 85, 91, 139, 139, 141, 141, 144, 145, 146, 156, 161, 167, 206, 206], "ζ = 1/8*": [11, 14, 22, 28, 32, 33, 35, 38, 46, 48, 85, 89, 139, 141, 144, 144, 145, 146, 151, 153, 158, 166, 205, 205], "ζ = 1/4*": [24, 25, 30, 31, 42, 44, 45, 51, 64, 69, 90, 91, 139, 141, 144, 146, 146, 147, 152, 157, 157, 164, 203, 204], "ζ = 3/8*": [33, 35, 37, 38, 44, 48, 50, 50, 73, 78, 100, 102, 139, 142, 144, 144, 146, 146, 155, 157, 158, 160, 203, 203], "ζ = 1/2": [35, 39, 40, 43, 43, 46, 50, 52, 74, 76, 105, 107, 140, 142, 144, 146, 146, 147, 155, 157, 158, 158, 203, 203]}, "(ζ, ζ, 0)": {"ζ = 0": [0, 0, 0, 17, 17, 28, 32, 32, 34, 34, 85, 91, 139, 139, 141, 141, 144, 145, 146, 156, 161, 167, 206, 206], "ζ = 1/6*": [27, 31, 36, 39, 45, 47, 52, 52, 65, 69, 91, 92, 141, 142, 146, 146, 147, 148, 151, 155, 156, 162, 203, 203], "ζ = 1/4*": [27, 33, 33, 34, 58, 60, 60, 64, 76, 76, 97, 99, 144, 144, 145, 146, 151, 151, 152, 153, 154, 156, 202, 202], "ζ = 1/3*": [21, 21, 32, 33, 61, 62, 67, 68, 84, 84, 97, 99, 143, 144, 147, 148, 148, 149, 152, 153, 153, 154, 201, 201], "ζ = 1/2": [35, 39, 40, 43, 43, 46, 50, 52, 74, 76, 105, 107, 140, 142, 144, 146, 146, 147, 155, 157, 158, 158, 203, 203]}, "(0, 0, ζ)": {"ζ = 0": [0, 0, 0, 17, 17, 28, 32, 32, 34, 34, 85, 91, 139, 139, 141, 141, 144, 144, 146, 146, 161, 162, 206, 206], "ζ = 1/8*": [3, 3, 5, 16, 16, 28, 32, 32, 34, 34, 86, 91, 139, 139, 141, 141, 144, 144, 146, 146, 161, 162, 206, 206], "ζ = 1/4*": [6, 6, 10, 15, 15, 26, 32, 32, 34, 34, 86, 90, 139, 139, 141, 141, 144, 144, 146, 146, 161, 161, 206, 206], "ζ = 3/8*": [9, 9, 14, 14, 15, 23, 33, 33, 34, 34, 87, 89, 139, 139, 141, 141, 144, 144, 146, 146, 161, 161, 206, 206], "ζ = 1/2": [11, 11, 12, 12, 19, 19, 33, 33, 34, 34, 88, 89, 140, 140, 141, 141, 144, 144, 146, 146, 161, 162, 206, 206]}}, "density_of_states": {"bin_width_cm-1": 20, "percent_of_modes": [1, 17, 14, 9, 7, 2, 2, 38, 2, 0, 8]}, "mean_frequency_cm-1": 106, "mean_frequency_by_element_cm-1": {"In": 113, "Te": 100}, "debye_temperature_of_the_mean_frequency_K": 204, "widest_gap_cm-1": 34, "branch_groups": [{"branches": 12, "range_cm-1": [0, 107], "kinetic_energy_percent": {"Te": 56, "In": 44}}, {"branches": 10, "range_cm-1": [139, 167], "kinetic_energy_percent": {"In": 50, "Te": 50}}, {"branches": 2, "range_cm-1": [201, 206], "kinetic_energy_percent": {"In": 84, "Te": 16}}], "zero_point_energy_meV_per_atom": 19.8, "vibrational_free_energy_meV_per_atom": {"50 K": 18, "100 K": 9, "200 K": -22, "298 K": -65, "600 K": -241, "1000 K": -534}, "vibrational_entropy_J_per_K_mol_atoms": {"50 K": 10.3, "100 K": 21.8, "200 K": 37.1, "298 K": 46.7, "600 K": 63.8, "1000 K": 76.5}, "isochoric_heat_capacity_J_per_K_mol_atoms": {"50 K": 12.9, "100 K": 20.0, "200 K": 23.5, "298 K": 24.3, "600 K": 24.8, "1000 K": 24.9}, "isochoric_specific_heat_at_298_K_J_per_g_K": 0.2, "mean_on_site_force_constant_N_per_m": {"In": 111, "Te": 95}, "rms_displacement_along_one_axis_at_298_K_Å": {"In": 0.149, "Te": 0.143}, "rms_displacement_along_one_axis_at_0_K_Å": {"In": 0.046, "Te": 0.044}, "rms_displacement_by_axis_at_298_K_Å": {"In": {"c": 0.158, "perpendicular to c": 0.144}, "Te": {"c": 0.163, "perpendicular to c": 0.131}}}, "measured": ["Measured on InTe (I4/mcm): Debye temperature 169 K (single crystal, calorimetric, T^3 term of the specific heat).", "Measured on InTe (I4/mcm): heat capacity 50.68 J/(mol K) (298.15 K, adiabatic calorimetry).", "Measured on InTe (I4/mcm): standard entropy 25.26 cal/(mol K) (298 K).", "Measured on InTe (I4/mcm): standard entropy 105.7 J/(mol K) (298 K).", "Measured on InTe (I4/mcm): standard entropy 102 J/(mol K), or 51.1 J/(K·mol of atoms) (298.15 K, adiabatic calorimetry)."], "ground_state": {"method": "r²SCAN+rVV10", "program": "dft", "energy_above_hull_meV_per_atom": 0, "magnetic_order": "none"}, "notes_on_the_results": {"notes": ["The optical frequencies at Γ are without the shift of the longitudinal modes, which takes none above the highest.", "The zone's boundary is listed only where a wave doubles the cell. The softest mode there has 52% of its kinetic energy on Te and 48% on In, and moves the atoms mostly perpendicular to c.", "The displacements are rough, since they rest on long waves that slide layers, chains or molecules past one another."]}, "run_times": {"this_property": ["r²SCAN+rVV10 single point (8 atoms, 400 k-points): 25 s on 4 vCPUs (AMD EPYC).", "r²SCAN+rVV10 single point, 28 runs: from 22 s (8 atoms, 400 k-points) to 78 s (16 atoms, 200 k-points) on 16 vCPUs (AMD EPYC), summing to 24 min.", "r²SCAN DFPT permittivity and Born charges with their ground state (8 atoms, 243 k-points, further k-points of its own for the field's response): 46 s on 16 vCPUs (AMD EPYC).", "phonopy, phonon spectrum and thermal properties from given force constants (8 atoms): 2 s on 4 vCPUs (AMD EPYC).", "phonopy, phonon density of states from given force constants (8 atoms): 1 s on 4 vCPUs (AMD EPYC).", "phonopy, phonon dispersion from given force constants (8 atoms): 2 s on 4 vCPUs (AMD EPYC).", "Together these used 6.6 vCPU-hours."]}}